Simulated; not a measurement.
{"formula": "Ho2Cu(SO4)2(TeO3)2", "space_group": "P-1", "property": "surface energy and band edges", "of": {"face": "(0 1 1)", "termination": "half a plane of O, with half a plane of S2O2 at 1.16 Å, O at 1.52 Å, half a plane of O at 2.39 Å and Ho at 3.00 Å beneath it as cut"}, "method": {"name": "r²SCAN on a slab, with HSE06 for the band edges that are marked so", "program": "our DFT code", "known_error": "Magnets with a gap are untested, and on ten faces of other crystals ionisation energies were on average 0.8 eV too low in r²SCAN and 0.4 eV off in HSE06, and up to 1.7 and 1.1 too low."}, "notes": ["The slab was started in the crystal's magnetic order, and no other was tried at the face.", "The moments are sizes, for each element's outermost atoms, however deep those lie. Each is within a sphere whose radius is about 0.4 of its atom's shortest bond, so a change in that bond at the face changes the value by that alone.", "The cut isn't flat, but goes round some atoms.", "The cut breaks 4.8 Cu–O (2.31 Å) and 4.8 Ho–O (2.41 Å) bonds per nm², for the two new faces together.", "The slab's atoms weren't shaken in DFT, so any distortion that orders the orbitals at the face may have been missed. In our tests with a U on six faces whose ions have a choice of orbitals, shaking lowered two surface energies, by 12 and 23%.", "The band edges leave out the 4f levels of Ho, which may really lie in the gap and set the ionisation energy or the affinity.", "The slab is bare and stoichiometric. A learned potential (PET-OMat) chose its cut and starting positions, from which r²SCAN relaxed it, with its middle held. A reconstruction may have been missed.", "The values leave out spin–orbit coupling.", "The remaining notes are on the crystal's structure and ground state.", "Ho is calculated as trivalent, with its 4f electrons held in the core, so their moment and levels are left out. Its PAW file is pslibrary's, regenerated with an added f projector that was set by agreement with VASP.", "The ground state's values with spin–orbit coupling are our DFT code's without it, plus the changes that VASP finds in r²SCAN, since our DFT code can't add it with our PAW files that hold 4f electrons in the core.", "r²SCAN can choose the wrong magnetic order, or give one to a crystal that really has none."], "caution": "The crystal's structure or ground state is in some doubt; see the notes after the results.", "structure": {"cell": {"a": 5.149, "b": 7.81, "c": 8.092, "alpha": 62.42, "beta": 74.06, "gamma": 85.23}, "sites": [["Ho", "2i", 0.0658, 0.2504, 0.5209], ["Cu", "1a", 0, 0, 0], ["Te", "2i", 0.4929, 0.7266, 0.1539], ["S", "2i", 0.2576, 0.7463, 0.7497], ["O", "2i", 0.1484, 0.584, 0.7374], ["O", "2i", 0.1423, 0.7427, 0.9374], ["O", "2i", 0.1761, 0.9219, 0.5929], ["O", "2i", 0.2521, 0.5586, 0.3896], ["O", "2i", 0.252, 0.9275, 0.158], ["O", "2i", 0.2708, 0.187, 0.7547], ["O", "2i", 0.4457, 0.26, 0.288]], "relaxed_in": "r²SCAN", "starting_structure": "a measured one from the Crystallography Open Database", "slab": {"atoms": 126, "thickness_A": 19.9, "surface_cell": {"a": 8.24, "b": 10.3, "gamma": 79.0}}}, "values": {"surface_energy_J_per_m2": 0.48, "ionisation_energy_eV": 8.66, "electron_affinity_eV": 6.99, "ionisation_energy_hse06_eV": 10.22, "electron_affinity_hse06_eV": 5.89, "gap_at_face_eV": 1.67, "tensile_surface_stress_averaged_over_directions_N_per_m": 0.6, "outer_atoms_move_out_from_slab_middle_A": {"O": -0.07}, "moment_within_spheres_of_topmost_atoms_μB": {"Cu": 0.67}, "their_moment_within_spheres_in_the_crystal_μB": {"Cu": 0.69}}, "ground_state": {"method": "r²SCAN", "program": "our DFT code", "energy_above_hull_meV_per_atom": 0, "magnetic_order_without_4f_moments": "antiferromagnetic"}, "notes_on_the_results": {"notes": ["The remaining notes are on the crystal's structure and ground state.", "Without a U, the gap in r²SCAN of a compound with moments on an open d shell can be several times too narrow."]}, "run_times": {"this_property": ["The learned potential PET-OMat, first guess at the structure, which DFT may not use (42 atoms): 13 s on 4 vCPUs (AMD EPYC).", "The learned potential PET-OMat, screening and relaxations of candidate slabs, 4 runs: from 3.6 min (at most 96 atoms, 1 face) to 20 min (at most 200 atoms, 9 faces) on 16 vCPUs (AMD EPYC), summing to 34 min.", "Our DFT code, r²SCAN relaxation in a fixed cell, 8 runs (spin-polarised, cell with vacuum): from 79 s (84 atoms, 4 k-points, 6 steps) to 7.1 min (126 atoms, 9 k-points, 8 steps) on 16 vCPUs (AMD EPYC), summing to 25 min.", "Our DFT code, r²SCAN single point, 16 runs (spin-polarised): from 23 s (42 atoms, 24 k-points) to 5.3 min (126 atoms, 12 k-points, cell with vacuum) on 16 vCPUs, summing to 23 min.", "Our DFT code, r²SCAN single point with band energies, 5 runs (spin-polarised): from 24 s (42 atoms, 18 k-points, bands at 1 k-point) to 9.0 min (126 atoms, 12 k-points, bands at 17 k-points, cell with vacuum) on 16 vCPUs (AMD EPYC), summing to 23 min.", "Our DFT code, HSE06 single point with band energies (42 atoms, 18 k-points, bands at 2 k-points, spin-polarised): 8.0 min on 32 vCPUs (AMD EPYC).", "Our DFT code, HSE06 single point, 4 runs (84 atoms, spin-polarised, cell with vacuum): from 87 min (4 k-points) to 2.5 h (6 k-points) on 32 vCPUs (AMD EPYC), summing to 7.8 h.", "Together these used 282 vCPU-hours.", "These runs were for 4 cuts of its faces together."]}}